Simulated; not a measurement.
{"formula": "Nb3InC", "space_group": "Cmcm", "property": "Bader charges", "method": {"name": "r²SCAN, with Bader's analysis of the density", "program": "our DFT code", "known_error": "In our tests on over 100 crystals, our DFT code's and VASP's mean charges of an element differed by 0.01 e in the median, and by about 0.3 e at most, in perchlorates, where our DFT code's match a calculation with all the electrons."}, "notes": ["Sites are numbered by element in the order of the structure's list, and are given only where an element's atoms differ by 0.05 e or more.", "A Bader charge is not an oxidation state: in a salt it's usually smaller, and in an alloy it also counts how the atoms share the space.", "Our own script averages the atoms' charges, and gives any maximum of the density on a bond between two like atoms of a non-metal or metalloid to those atoms.", "Electrons between the atoms, as in an electride, count as an atom's unless the density has a maximum there."], "structure": {"cell": {"a": 3.215, "b": 11.51, "c": 8.847}, "sites": [["Nb", "4c", 0, 0.031, 0.25], ["Nb", "8f", 0, 0.3784, 0.0331], ["In", "4c", 0, 0.746, 0.25], ["C", "4a", 0, 0, 0]], "relaxed_in": "r²SCAN", "starting_structure": "a calculated one from the Alexandria database"}, "values": {"mean_charges_e": {"Nb": 0.96, "In": -0.92, "C": -1.95}, "charges_of_unlike_sites_e": {"Nb1": 0.86, "Nb2": 1.01}, "mean_basin_volumes_Å3": {"Nb": 15.8, "In": 22.9, "C": 11.4}}, "ground_state": {"method": "r²SCAN", "program": "our DFT code", "energy_above_hull_meV_per_atom": 57, "magnetic_order": "none"}, "run_times": {"this_property": ["Our DFT code, r²SCAN single point with Bader charges (10 atoms, 600 k-points): 32 s on 4 vCPUs (AMD EPYC)."]}}